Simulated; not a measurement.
{"material": "Zr₃Ir on Si(001)", "family": "metallic compounds on silicon and germanium", "design": {"semiconductor": "Si", "face": "(001)", "contact": "Zr3Ir"}, "name": "Zr₃Ir on Si(001)", "semiconductor": "Si", "semiconductor_face": "(001)", "contact": "Zr3Ir", "contact_structure": "relaxed from COD 2020030", "contact_space_group": "I-42m", "spin": "none, so any magnetic order is left out", "terminating_element": null, "segregated_element": null, "method": "Periodic cells of alternating semiconductor and contact, each with two interfaces and its own orientation of the contact, which takes the strain. The learned potential PET-MAD chose each cell's endings and arrangement. Our DFT code then relaxed all but the semiconductor's middle in r²SCAN (PAW, 480 eV). A barrier joins r²SCAN's Fermi level to the bulk's HSE06 band edges through the electrostatic potential in that middle, with spin–orbit coupling in the valence edge. It and the interface energy are means of the cell's two interfaces. The interface energy is against the bulk semiconductor and the strained contact, whose strain energy is the learned potential's, at the chemical potentials given, which are in the middle of any range that is left free, and against the pure element for any added atoms. That with no reservoir has each cell at the potentials that favour it least, of those that the two crystals allow. A relaxation has settled once its forces are under 0.12 eV/Å and the next step promises under 0.03 eV, or once they are under 0.35 eV/Å and two steps have gained under 0.03 eV.", "check_against_measurements": {"summary": "This method failed its comparison with measurements on such contacts. Against published barriers of 12 compound contacts on Si and Ge, half of them sputtered nitrides and most with one reading, it was 0.30 eV off (root mean square). The difference between two contacts was 0.36 eV off, which is worse than the 0.26 eV of predicting none, and had the right sign in only 7 of 18 pairs that differ by 0.2 eV or more. Three of the nitrides, including the worst miss, had an amorphous layer at the interface, which the calculation lacks, but it fails without them too. SiGe and interface energies are unchecked. So these values are this method's, and aren't known to be a real contact's.", "properties": {}}, "notes": ["every interface is clean and at 0 K; the search lets the outer 3 to 4 Å of each crystal mix, which for a reactive metal can take up most or all of the contact, as that may be only 11 Å thick", "the search is short and can miss the lowest arrangement, and the barriers have no image lowering or band bending", "the k-mesh is shifted to leave out the zone's centre, so states at a band's very edge aren't sampled; a negative barrier means that the Fermi level lies in the band, and its size is rough", "VASP supplied the band edges' small steps from the k-mesh to the true extrema, and the spin–orbit shift"], "caution": "Some of these results are doubtful; see the notes after them.", "electron_barrier_eV": 0.3, "hole_barrier_eV": 0.82, "hse06_band_gap_eV": 1.12, "interface_energy_J_per_m2": -0.35, "interface_energy_with_no_reservoir_J_per_m2": -0.35, "values_are": "means over the cells", "cells_without_a_result": 0, "barrier_standard_error_eV": 0.16, "barrier_standard_error_is": "from the difference between a cell's two interfaces", "chemical_potentials_against_the_elements_eV": {"Si": 0.0, "Zr": -0.39, "Ir": -1.16}, "cells": [{"contact_face": "(100)", "contact_strains_percent": [1.0, -5.0], "area_angstrom2": 59.2, "formula": "Ir11Si64Zr33", "electron_barrier_eV": 0.3, "hole_barrier_eV": 0.82, "interface_energy_J_per_m2": -0.35, "rough_electron_barriers_at_the_semiconductors_upper_and_lower_faces_from_the_field_in_its_middle_eV": [0.46, 0.14], "depth_of_the_deepest_atom_whose_bonding_differs_from_the_bulks_angstrom": 5.4, "k_mesh": [6, 4, 1], "largest_force_eV_per_angstrom": 0.066, "relaxation_settled": true, "thickest_mixed_layer_angstrom": 2.5, "contact_atoms": 44, "contact_atoms_over_3.6_angstrom_from_the_semiconductors": 22, "structure_from_the_learned_potential": {"lattice_angstrom": [[3.846, 3.846, 0.0], [-7.693, 7.693, 0.0], [1.787, -3.198, 35.67]], "species": ["Zr", "Zr", "Zr", "Ir", "Zr", "Ir", "Zr", "Zr", "Zr", "Si", "Si", "Si", "Si", "Si", "Si", "Zr", "Si", "Zr", "Zr", "Si", "Si", "Si", "Si", "Si", "Si", "Si", "Si", "Si", "Si", "Si", "Si", "Si", "Si", "Si", "Si", "Si", "Si", "Si", "Si", "Si", "Si", "Si", "Si", "Si", "Si", "Si", "Si", "Si", "Si", "Si", "Si", "Si", "Si", "Si", "Si", "Si", "Si", "Si", "Si", "Si", "Si", "Si", "Si", "Si", "Si", "Si", "Si", "Si", "Si", "Si", "Ir", "Si", "Si", "Si", "Si", "Si", "Zr", "Zr", "Si", "Zr", "Ir", "Zr", "Ir", "Zr", "Zr", "Zr", "Zr", "Zr", "Ir", "Ir", "Zr", "Zr", "Zr", "Zr", "Zr", "Zr", "Ir", "Ir", "Zr", "Zr", "Zr", "Zr", "Zr", "Zr", "Ir", "Ir", "Zr", "Zr"], "cartesian_positions_angstrom": [[-5.443, 9.058, -14.208], [-3.292, 4.862, -13.871], [0.164, 5.5, -13.764], [-3.908, 7.521, -12.707], [3.058, 4.302, -12.602], [0.759, 2.854, -12.551], [-2.344, 9.909, -12.569], [-1.376, 7.013, -11.756], [-1.872, 3.405, -11.63], [-4.888, 9.435, -11.434], [-3.65, 5.426, -11.28], [0.425, 4.932, -11.092], [0.196, 1.898, -10.435], [-1.718, 9.229, -9.923], [-1.706, 5.322, -9.57], [-3.762, 7.513, -9.459], [1.939, 5.46, -9.368], [-3.606, 10.988, -9.404], [0.053, 7.455, -8.979], [-5.79, 9.48, -8.827], [1.928, 3.833, -7.594], [-5.761, 7.614, -7.394], [-1.974, 6.915, -7.297], [-1.883, 4.567, -7.259], [-0.042, -0.011, -6.136], [0.048, 3.861, -6.147], [-0.042, 7.691, -6.109], [-3.826, 7.688, -6.108], [0.0, 1.923, -4.76], [0.0, 5.77, -4.76], [-3.846, 5.77, -4.76], [-3.846, 9.616, -4.76], [-5.77, 5.77, -3.4], [1.923, 1.923, -3.4], [-1.923, 1.923, -3.4], [-1.923, 5.77, -3.4], [-5.77, 7.693, -2.04], [1.923, 3.846, -2.04], [-1.923, 3.846, -2.04], [-1.923, 7.693, -2.04], [0.0, 7.693, -0.68], [-3.846, 7.693, -0.68], [0.0, 0.0, -0.68], [0.0, 3.846, -0.68], [-3.846, 5.77, 0.68], [-3.846, 9.616, 0.68], [0.0, 1.923, 0.68], [0.0, 5.77, 0.68], [-1.923, 1.923, 2.04], [-1.923, 5.77, 2.04], [-1.923, 9.616, 2.04], [-5.77, 9.616, 2.04], [-1.923, 3.846, 3.4], [-1.923, 7.693, 3.4], [-5.77, 7.693, 3.4], [1.923, 3.846, 3.4], [0.0, 0.0, 4.76], [0.0, 3.846, 4.76], [-3.846, 3.846, 4.76], [-3.846, 7.693, 4.76], [-0.036, 1.932, 6.077], [0.051, 5.796, 6.145], [-3.792, 5.731, 6.144], [-3.815, 9.608, 6.125], [-1.849, 2.524, 7.418], [1.883, 2.066, 7.372], [-1.875, 9.541, 7.478], [-1.957, 4.998, 7.502], [-5.797, 7.748, 8.567], [1.635, 4.076, 8.566], [-0.075, 5.954, 8.665], [-1.583, 7.852, 9.198], [-2.69, 4.014, 9.498], [-3.885, 7.622, 9.873], [-0.153, 4.106, 10.292], [-7.252, 7.41, 10.405], [1.904, 2.114, 10.51], [-1.558, 1.719, 10.651], [-4.133, 5.481, 10.812], [-0.635, 6.564, 11.772], [-2.156, 4.327, 11.853], [-2.798, 8.93, 12.06], [-5.183, 7.41, 12.045], [0.562, 3.705, 12.882], [-0.099, 0.34, 12.966], [-3.616, 5.835, 13.534], [-4.998, 9.04, 14.177], [-2.292, 2.651, 14.041], [-1.699, 7.74, 14.274], [0.202, 2.019, 15.135], [-6.23, 6.442, 15.152], [-1.013, 5.224, 15.097], [2.134, 3.943, 15.837], [-3.803, 4.201, 16.4], [-3.441, 7.472, 16.427], [-6.352, 8.583, 17.448], [0.53, 5.508, 17.417], [-3.948, 10.021, 17.43], [-0.906, 3.113, 17.444], [-2.014, 6.017, 18.491], [-5.259, 5.66, 18.526], [2.155, 3.917, 18.997], [-3.081, 3.285, 19.704], [-4.186, 8.419, 19.754], [0.24, 1.99, 19.683], [-1.706, 7.774, 20.716], [-0.463, 4.52, 20.726], [-6.794, 7.181, 20.824]]}, "structure_relaxed_in_r2scan": {"lattice_angstrom": [[3.846, 3.846, 0.0], [-7.693, 7.693, 0.0], [1.785, -3.227, 35.67]], "species": ["Zr", "Zr", "Zr", "Ir", "Zr", "Ir", "Zr", "Zr", "Zr", "Si", "Si", "Si", "Si", "Si", "Si", "Zr", "Si", "Zr", "Zr", "Si", "Si", "Si", "Si", "Si", "Si", "Si", "Si", "Si", "Si", "Si", "Si", "Si", "Si", "Si", "Si", "Si", "Si", "Si", "Si", "Si", "Si", "Si", "Si", "Si", "Si", "Si", "Si", "Si", "Si", "Si", "Si", "Si", "Si", "Si", "Si", "Si", "Si", "Si", "Si", "Si", "Si", "Si", "Si", "Si", "Si", "Si", "Si", "Si", "Si", "Si", "Ir", "Si", "Si", "Si", "Si", "Si", "Zr", "Zr", "Si", "Zr", "Ir", "Zr", "Ir", "Zr", "Zr", "Zr", "Zr", "Zr", "Ir", "Ir", "Zr", "Zr", "Zr", "Zr", "Zr", "Zr", "Ir", "Ir", "Zr", "Zr", "Zr", "Zr", "Zr", "Zr", "Ir", "Ir", "Zr", "Zr"], "cartesian_positions_angstrom": [[-5.427, 9.071, -14.231], [-3.27, 4.869, -13.857], [0.192, 5.522, -13.77], [-3.888, 7.511, -12.716], [3.009, 4.275, -12.675], [0.765, 2.833, -12.507], [-2.297, 9.957, -12.595], [-1.392, 7.039, -11.759], [-1.852, 3.374, -11.599], [-4.846, 9.394, -11.439], [-3.645, 5.398, -11.262], [0.416, 4.96, -11.094], [0.219, 1.747, -10.486], [-1.748, 9.206, -9.922], [-1.706, 5.338, -9.566], [-3.795, 7.492, -9.462], [1.944, 5.47, -9.347], [-3.628, 10.947, -9.303], [0.059, 7.467, -8.952], [-5.8, 9.436, -8.835], [1.87, 3.826, -7.619], [-5.752, 7.624, -7.363], [-1.974, 6.959, -7.28], [-1.87, 4.627, -7.272], [-0.053, -0.019, -6.154], [0.026, 3.861, -6.136], [-0.031, 7.696, -6.101], [-3.835, 7.694, -6.085], [0.0, 1.923, -4.76], [0.0, 5.77, -4.76], [-3.846, 5.77, -4.76], [-3.846, 9.616, -4.76], [-5.77, 5.77, -3.4], [1.923, 1.923, -3.4], [-1.923, 1.923, -3.4], [-1.923, 5.77, -3.4], [-5.77, 7.693, -2.04], [1.923, 3.846, -2.04], [-1.923, 3.846, -2.04], [-1.923, 7.693, -2.04], [0.0, 7.693, -0.68], [-3.846, 7.693, -0.68], [0.0, 0.0, -0.68], [0.0, 3.846, -0.68], [-3.846, 5.77, 0.68], [-3.846, 9.616, 0.68], [0.0, 1.923, 0.68], [0.0, 5.77, 0.68], [-1.923, 1.923, 2.04], [-1.923, 5.77, 2.04], [-1.923, 9.616, 2.04], [-5.77, 9.616, 2.04], [-1.923, 3.846, 3.4], [-1.923, 7.693, 3.4], [-5.77, 7.693, 3.4], [1.923, 3.846, 3.4], [0.0, 0.0, 4.76], [0.0, 3.846, 4.76], [-3.846, 3.846, 4.76], [-3.846, 7.693, 4.76], [-0.032, 1.934, 6.064], [0.048, 5.793, 6.147], [-3.787, 5.738, 6.142], [-3.819, 9.61, 6.124], [-1.85, 2.522, 7.409], [1.88, 2.089, 7.362], [-1.879, 9.559, 7.47], [-1.951, 4.98, 7.468], [-5.781, 7.758, 8.587], [1.676, 4.086, 8.551], [-0.089, 5.962, 8.673], [-1.555, 7.884, 9.187], [-2.646, 4.013, 9.496], [-3.845, 7.638, 9.89], [-0.09, 4.097, 10.28], [-7.302, 7.422, 10.395], [1.89, 2.091, 10.488], [-1.523, 1.76, 10.622], [-4.089, 5.48, 10.808], [-0.653, 6.525, 11.81], [-2.16, 4.307, 11.882], [-2.757, 8.977, 12.064], [-5.196, 7.455, 12.033], [0.546, 3.665, 12.89], [-0.093, 0.338, 12.987], [-3.63, 5.855, 13.55], [-4.95, 9.057, 14.184], [-2.324, 2.624, 14.05], [-1.706, 7.74, 14.234], [0.211, 2.018, 15.151], [-6.203, 6.468, 15.201], [-1.028, 5.205, 15.088], [2.133, 3.948, 15.806], [-3.818, 4.185, 16.404], [-3.441, 7.482, 16.442], [-6.35, 8.568, 17.46], [0.538, 5.51, 17.41], [-3.958, 10.025, 17.445], [-0.905, 3.132, 17.429], [-1.995, 6.034, 18.476], [-5.272, 5.671, 18.532], [2.157, 3.911, 19.017], [-3.012, 3.264, 19.719], [-4.227, 8.418, 19.753], [0.225, 2.005, 19.676], [-1.69, 7.767, 20.702], [-0.454, 4.54, 20.705], [-6.813, 7.174, 20.826]]}}], "notes_on_the_results": {"notes": ["in its cell the two crystals have mixed, so the interface isn't abrupt: the barrier there is that of the mixed layer found, and not of the contact's own crystal and face, and the interface energy includes the heat of that reaction, as far as this thin cell and short search let it go"]}, "run_times": ["structure search with the learned potential PET-MAD (108 atoms): 596 s on 16 vCPUs (AMD EPYC).", "r²SCAN relaxation in our DFT code (108 atoms): 180 s on 16 vCPUs (AMD EPYC).", "r²SCAN single point in our DFT code (108 atoms): 758 s on 16 vCPUs (Intel Xeon)."]}